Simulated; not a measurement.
{"defect": "Y in place of Al", "place": "2.4 Å from the electrode's outer plane at interface 1", "stack": "amorphous Al₂O₃ between Mo(110) electrodes with 6.2 more O per nm²", "series": ["Y in place of the oxide's cation, in a stack of amorphous Al₂O₃ between Mo(110) electrodes with 6.2 more O per nm², by its depth", "Impurities in place of the oxide's cation at interface 1, in a stack of amorphous Al₂O₃ between Mo(110) electrodes with 6.2 more O per nm², by the element", "Y in place of the oxide's cation at the interface, for amorphous Al₂O₃ between electrodes, by the electrode"], "model": "The clean cell has 259 atoms and an area of 112 Å², with sides of 10.3 and 10.9 Å. It repeats the electrode and the oxide with no vacuum, so it's a shorted capacitor with two interfaces, whose outer planes of metal are 19.3 Å apart. The electrode is 5 atomic planes of bcc Mo(110). It has r²SCAN's lattice. The oxide has 7 O atoms beyond its formula for each interface. So thin a glass lies partly in layers along the electrodes. The learned potential PET-MAD melted the oxide and cooled it over 19 ps to its bulk's density, with springs that kept the electrode whole and the layers from mixing. r²SCAN took one of 3 such stacks, in which less space charge was frozen than in the lowest, tried 14 local disturbances on it (none of the last round lowered it by over 0.06 eV), and relaxed its atoms and period. It is one model, and a real interface has many structures. A barrier comes from a straight line through the oxide's inner potentials, extended towards the metal, though in a glass they can bend. ", "method": "Plane-wave PAW DFT, with waves that fade out about a cutoff of 510 eV and end at 561, a shifted 2×2×1 k-mesh and 0.2 eV of Gaussian smearing, extrapolated to none. The meta-GGA r²SCAN relaxed all the atoms. The screened hybrid HSE06, the meta-GGA LAK and the GGA PBEsol are single points on its structures. Each functional's last run had a search for lower electronic states, and a free spin unless a note says otherwise. A hybrid gives the oxide the widest gap of these, and is the least suited to the metal. The learned potential PET-MAD relaxed 13 starts at this site. r²SCAN relaxed 1 of the resulting forms. Before r²SCAN's lowest form was chosen, another learned potential relaxed 64 distortions of the best so far, and r²SCAN relaxed 1 of the new forms that it gave. The lattice is the clean stack's. Every formation energy includes r²SCAN's step to a 4×4×1 mesh, which is −0.01 eV. The oxide's band edges are its bulk's in the same functional, lined up by the potential at its inner atoms. A glass's lie in the tails of its bands. The cell is neutral, so any charge on the defect comes from the electrodes, whose Fermi level sets it. Every value is for this cell's 8.9 × 10¹³ defects per cm², with no correction to a lone defect. Inside the oxide that density favours smaller charges, lowers a positive defect's levels and raises a negative one's. No value has vibrations or temperature.", "known_errors": "Against 10 measured barriers for electrons, in stacks with stoichiometric interfaces, HSE06 was 1.34 eV off on average (42% of their size), mostly too low. That failed our check, as it did no better between like cases than predicting no change. Against 8 measured barriers for electrons, in stacks with oxidised interfaces, HSE06 was 0.80 eV off on average (25% of their size), mostly too low. That failed our check, as it did no better between like cases than predicting no change. A defect's shift of the barrier had the measured sign in 9 of 9 cases in HSE06, as a median over sites, though 7 of those medians were under 0.1 eV. No formation energy or size of a shift was checked. Where this model's barriers differ from a real gate's, a defect inside the oxide can take another charge there, and its energy differs by about its charge times that. In r²SCAN, doubling the cell's area (at one k-point) lowered the formation energies of charged defects inside the oxide by 0.07 to 0.21 eV in HfO₂ (four cases, averaging 3.5% of their mean size) and by 0.4 to 0.5 eV in SiO₂ (three, 23%). It moved two in amorphous Al₂O₃ by −0.1 and +0.7 eV, the second of which had rebuilt the small cell's glass, and two at an interface by up to 0.06 eV. A harder search, from other random starts, agreed within 0.02 eV in 22 of 23 sampled cases, and lowered one O vacancy in a glass by 1.4 eV (23%). Both used only PET-MAD. Further starts from another learned potential lowered 5 of 50 cases by over 0.1 eV, by a median of 0.4 eV (19%) and up to 4.8, and the method says whether this case had those. No search annealed, so a lower form can still be missed, above all in a glass.", "conventions": "A formation energy exchanges atoms with hcp Y and fcc Al. A solid element has its r²SCAN structure and no spin, and a hybrid's energy for a metal is a doubtful zero. Edges and peaks count from the Fermi level, and the near atoms' places from the defect, with z rising through the oxide from interface 1 to 2. The barrier runs from the Fermi level to the oxide's conduction edge. The bands' shift fades towards a far electrode because the two are shorted. The barrier's shift follows that of the bands back to the nearer interface, and a positive one raises the electrode's effective work function. A peak is one in the density of Kohn–Sham states on the oxide's atoms near the defect, between −5 and +2.8 eV, and isn't a charge transition level. An orbital of both spins that lay wholly on those atoms would count as two states.", "the_site_in_the_clean_stack_in_r²SCAN": [{"atom": "Al113", "bonds_angstrom": ["O 1.80", "O 1.83", "O 1.84", "O 1.88", "O 2.05"], "bader_charge": 2.56}], "formation_energy_eV": {"HSE06": -0.9, "LAK": -0.52, "r²SCAN": -0.76, "PBEsol": -0.85}, "electron_barrier_of_the_clean_interface_eV": {"HSE06": 1.79, "LAK": 1.5, "r²SCAN": 1.46, "PBEsol": 1.01}, "shift_of_that_barrier_eV": {"HSE06": 0.04, "LAK": 0.04, "r²SCAN": 0.04, "PBEsol": 0.04}, "agreement_of_the_functionals": {"formation_energy": "the same sign in all, with a spread of 0.38 eV, or 50% of its mean size", "shift_of_the_barrier": "the same sign in all, with a spread of 0.00 eV"}, "relaxed_structure": {"r²SCAN": {"bonds_angstrom": {"Y260": {"O97": 2.12, "O214": 2.14, "O227": 2.17, "O251": 2.21, "O150": 2.39, "Mo80": 3.46}}, "broken_bonds_angstrom": {"Mo80–O165": 2.88, "O147–Al217": 2.76}, "largest_move_of_a_host_atom_angstrom": {"within 5 Å": 0.57, "beyond": 0.21}, "near_atoms_angstrom": {"Y260": [0.0, 0.0, 0.0], "O97": [0.26, 1.86, 0.99], "O214": [0.66, -1.29, 1.58], "O227": [-1.81, -0.61, 1.02], "O251": [1.83, -0.15, -1.22], "O150": [-0.49, -1.98, -1.24], "Mo67": [0.95, 1.11, -2.62], "Al222": [-1.0, -1.87, 2.16], "Al225": [-3.07, 0.48, 0.6], "Mo71": [-1.62, -0.95, -2.59], "O168": [2.78, 0.61, 1.49], "Mo70": [1.22, -1.75, -2.47], "O247": [-2.98, 0.64, -1.19], "Al226": [2.27, -0.96, 2.19], "Al142": [1.88, 2.24, 1.7], "Mo80": [-1.64, 1.81, -2.46], "O147": [-2.8, 2.15, 1.11]}}}, "other_minima_without_the_electronic_search": {"r²SCAN": [{"eV_higher": 0.7, "bonded_to": "five O"}]}, "electrons": {"HSE06": {"oxide_edges_nearest_the_defect_in_the_clean_stack_eV": {"valence": -3.65, "conduction": 1.79}, "those_edges_as_the_layer_of_defects_shifts_them_eV": {"valence": -3.6, "conduction": 1.84}, "peaks_that_it_adds_in_that_gap": "none found", "bader_electrons_gained_by_the_electrode": 0.08, "bader_charges": {"Y260": 2.15, "O97": -1.66, "O214": -1.63, "O227": -1.63, "O251": -1.25, "O150": -1.23, "Mo80": 0.15}, "their_changes_from_the_clean_stack": {"O97": 0.07, "O214": 0.08, "O227": 0.07, "O251": 0.12, "O150": 0.08, "Mo80": -0.09}, "spin_on_the_near_atoms_muB": 0.0, "shift_of_the_oxide's_bands_eV_by_distance_from_that_interface": {"4 Å": 0.05, "7 Å": 0.02, "10 Å": -0.02, "13 Å": -0.02, "16 Å": -0.04}}, "LAK": {"oxide_edges_nearest_the_defect_in_the_clean_stack_eV": {"valence": -2.98, "conduction": 1.5}, "those_edges_as_the_layer_of_defects_shifts_them_eV": {"valence": -2.93, "conduction": 1.55}, "peaks_that_it_adds_in_that_gap": "none found", "bader_electrons_gained_by_the_electrode": 0.06, "bader_charges": {"Y260": 2.15, "O97": -1.67, "O214": -1.64, "O227": -1.64, "O251": -1.26, "O150": -1.24, "Mo80": 0.11}, "their_changes_from_the_clean_stack": {"O97": 0.07, "O214": 0.08, "O227": 0.07, "O251": 0.12, "O150": 0.07, "Mo80": -0.1}, "spin_on_the_near_atoms_muB": 0.0, "shift_of_the_oxide's_bands_eV_by_distance_from_that_interface": {"4 Å": 0.04, "7 Å": 0.01, "10 Å": -0.02, "13 Å": -0.02, "16 Å": -0.04}}, "r²SCAN": {"oxide_edges_nearest_the_defect_in_the_clean_stack_eV": {"valence": -2.92, "conduction": 1.46}, "those_edges_as_the_layer_of_defects_shifts_them_eV": {"valence": -2.87, "conduction": 1.5}, "peaks_that_it_adds_in_that_gap": "none found", "bader_electrons_gained_by_the_electrode": 0.07, "bader_charges": {"Y260": 2.13, "O97": -1.66, "O214": -1.63, "O227": -1.63, "O251": -1.23, "O150": -1.21, "Mo80": 0.14}, "their_changes_from_the_clean_stack": {"O97": 0.08, "O214": 0.09, "O227": 0.08, "O251": 0.13, "O150": 0.08, "Mo80": -0.1}, "spin_on_the_near_atoms_muB": 0.0, "shift_of_the_oxide's_bands_eV_by_distance_from_that_interface": {"4 Å": 0.05, "7 Å": 0.02, "10 Å": -0.02, "13 Å": -0.02, "16 Å": -0.04}}, "PBEsol": {"oxide_edges_nearest_the_defect_in_the_clean_stack_eV": {"valence": -2.6, "conduction": 1.01}, "those_edges_as_the_layer_of_defects_shifts_them_eV": {"valence": -2.56, "conduction": 1.06}, "peaks_that_it_adds_in_that_gap": "none found", "bader_electrons_gained_by_the_electrode": 0.07, "bader_charges": {"Y260": 2.04, "O97": -1.61, "O214": -1.59, "O227": -1.59, "O251": -1.17, "O150": -1.15, "Mo80": 0.16}, "their_changes_from_the_clean_stack": {"O97": 0.08, "O214": 0.09, "O227": 0.08, "O251": 0.13, "O150": 0.09, "Mo80": -0.1}, "spin_on_the_near_atoms_muB": 0.0, "shift_of_the_oxide's_bands_eV_by_distance_from_that_interface": {"4 Å": 0.04, "7 Å": 0.02, "10 Å": -0.02, "13 Å": -0.01, "16 Å": -0.03}}}, "run_times": ["search of the defect's forms with the learned potential PET-MAD (259 atoms): 331 s on 16 vCPUs (AMD EPYC).", "relaxation with r²SCAN, 3 runs (259 atoms): 69 to 349 s each on 16 vCPUs (AMD EPYC).", "single point with r²SCAN, 4 runs (259 atoms): 315 to 647 s each on 16 vCPUs (AMD EPYC).", "relaxations with a learned potential, and not DFT (259 atoms): 11 s on one shared H100.", "single point with HSE06 (259 atoms): 155 s on one H200.", "single point with HSE06 (259 atoms): 146 s on one H100.", "single point with LAK, 2 runs (259 atoms): 894 to 1,068 s each on 16 vCPUs (AMD EPYC).", "single point with PBEsol, 2 runs (259 atoms): 379 to 505 s each on 16 vCPUs (AMD EPYC)."]}